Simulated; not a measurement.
{"formula": "Ni3In", "space_group": "Pmmn", "property": "Bader charges", "method": {"name": "r²SCAN, with Bader's analysis of the density", "program": "our DFT code", "known_error": "In our tests on over 100 crystals, our DFT code's and VASP's mean charges of an element differed by 0.01 e in the median, and by about 0.3 e at most, in perchlorates, where our DFT code's match a calculation with all the electrons."}, "notes": ["A Bader charge is not an oxidation state: in a salt it's usually smaller, and in an alloy it also counts how the atoms share the space.", "Our own script averages the atoms' charges, and gives any maximum of the density on a bond between two like atoms of a non-metal or metalloid to those atoms.", "Electrons between the atoms, as in an electride, count as an atom's unless the density has a maximum there."], "caution": "The crystal's structure or ground state is in some doubt; see the notes after the results.", "structure": {"origin_choice": 2, "cell": {"a": 4.202, "b": 5.271, "c": 4.573}, "sites": [["Ni", "2a", 0.25, 0.25, 0.2055], ["Ni", "4e", 0.25, 0.5068, 0.6566], ["In", "2b", 0.25, 0.75, 0.156]], "relaxed_in": "r²SCAN", "starting_structure": "a calculated one from the Alexandria database"}, "values": {"mean_charges_e": {"Ni": -0.17, "In": 0.51}, "mean_basin_volumes_Å3": {"Ni": 12.0, "In": 14.6}}, "ground_state": {"method": "r²SCAN", "program": "our DFT code", "energy_above_hull_meV_per_atom": 70, "magnetic_order": "antiferromagnetic"}, "notes_on_the_results": {"notes": ["The remaining notes are on the crystal's structure and ground state.", "Another structure of this formula, one from the Materials Project in space group P6_3/mmc, lies 19 meV per atom below the crystal.", "DFT often gives a metal weak moments that the real one lacks, so this one's may not be real."]}, "run_times": {"this_property": ["Our DFT code, r²SCAN single point with Bader charges (16 atoms, 432 k-points, spin-polarised): 78 s on 16 vCPUs (Intel Xeon)."]}}